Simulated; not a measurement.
{"formula": "ScRhAl2", "space_group": "Cmcm", "property": "electric field gradients and quadrupole couplings", "method": {"name": "r²SCAN", "program": "dft", "known_error": "In our tests on 74 crystals, 83 quadrupole couplings of various elements lay typically 10% from the measured ones, and within 25% four times in five, though small ones can be far off."}, "notes": ["The gradients are for atoms at rest. Vzz is the tensor's principal value of largest size. A coupling is the size of eQVzz/h, for the isotope's tabulated quadrupole moment Q (Stone, IAEA, INDC(NDS)-0833, 2021)."], "caution": "Some of these results are doubtful; see the notes after them.", "values": {"sites": {"Sc": {"Vzz_1e21_V_per_m2": -4.12, "asymmetry": 0.76, "isotope": "45Sc", "quadrupole_coupling_size_MHz": 21.9, "highest_NQR_line_MHz": 4.4}, "Rh": {"Vzz_1e21_V_per_m2": -4.33, "asymmetry": 0.81}, "Al": {"Vzz_1e21_V_per_m2": 1.76, "asymmetry": 0.26, "Vzz_axis": "along b", "isotope": "27Al", "quadrupole_coupling_size_MHz": 6.25, "highest_NQR_line_MHz": 1.85}}}, "structure": {"cell": {"a": 4.134, "b": 9.485, "c": 6.938}, "sites": [["Sc", "4c", 0, 0.0686, 0.25], ["Rh", "4c", 0, 0.7899, 0.25], ["Al", "8f", 0, 0.3544, 0.0528]], "relaxed_in": "r²SCAN", "starting_structure": "a calculated one from the Alexandria database"}, "ground_state": {"method": "r²SCAN", "program": "dft", "energy_above_hull_meV_per_atom": 52, "magnetic_order": "none"}, "notes_on_the_results": {"notes": ["By Löwdin's projections, Al's p orbital along the axis of Vzz holds 0.75 electrons, and the two across it 0.81 each on average. These counts move charge from anions to cations, so they compare only between sites with like neighbours, and to about 0.03 electron. In our tests an imbalance of under 0.2 electron followed the gradient poorly.", "At Sc and Rh, a coarser mesh of k-points may change the gradient by up to a quarter, or by 0.04 × 10²¹ V/m² where it is small.", "Where the asymmetry is near 1, Vzz's sign and axis say little."]}, "run_times": {"this_property": ["r²SCAN single point with electric field gradients, 2 runs (8 atoms): 10 s (1,350 k-points) and 23 s (2,880 k-points) on 16 vCPUs (Intel Xeon).", "r²SCAN single point (8 atoms, 800 k-points): 33 s on 4 vCPUs (Intel Xeon).", "Together these used 11 vCPU-minutes."]}}